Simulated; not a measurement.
{"formula": "Cu2GeS3", "space_group": "Imm2", "property": "point defect", "of": {"defect": "Ge on Cu's site"}, "method": {"name": "HSE06 supercell at one k-point, with the atoms held where r²SCAN left them after a search in PBEsol, and corrected for its size", "program": "VASP 6.6.1, with our DFT code for the band gap and the permittivities, and pydefect 0.10.1 for the correction", "known_error": "This sort of defect wasn't checked systematically, but donors' levels deeper than 0.1 eV were 0.3 eV from measured ones on average, and anion vacancies' 0.5 eV; those tests had no host whose gap r²SCAN closes."}, "notes": ["Charges from +3 to +1 were calculated, in a supercell of 54 atoms whose images lie 11.1 Å apart. There, at one mean-value k-point, away from Γ, VASP relaxed eleven defect structures with PBEsol, and then, with r²SCAN, the best at each charge that the defect held. A relaxation stops, often at its first step in the second functional, once it is predicted to gain under 4 meV more in the first or 8 meV in the second, and that gain is counted. One that runs out of steps may have up to 50 meV left. The size correction (after Kumagai and Oba) uses a static permittivity of 9.1 to 12.6 by axis, from our DFT code's perturbation theory with r²SCAN. That functional gives this crystal next to no gap, so the permittivity is a rough one, from a coarse k-mesh that avoids the points of high symmetry, and with the response to a field in HSE06.", "Only the nearest neighbours are listed, so longer bonds may be left out.", "The remaining notes are on the crystal's structure and ground state.", "r²SCAN puts Cu's and Ag's filled d levels too high, so such a compound's gap is typically 0.6 to 1.1 eV too narrow, and can close."], "caution": "Some of these results are doubtful; see the notes after them.", "structure": {"cell": {"a": 3.748, "b": 11.105, "c": 5.277}, "sites": [["Cu", "4d", 0, 0.3334, 0], ["Ge", "2a", 0, 0, 0.0304], ["S", "2b", 0, 0.5, 0.2591], ["S", "4d", 0, 0.1678, 0.2562]], "relaxed_in": "r²SCAN", "starting_structure": "a calculated one from the Materials Project"}, "values": {"host_band_gap_eV": 0.65, "stable_charges": [1, 0], "further_charges_may_be_stable": true, "transition_levels": [{"charges": "+1/0", "above_valence_band_eV": null, "below_conduction_band_eV": null}]}, "ground_state": {"method": "r²SCAN", "program": "our DFT code", "energy_above_hull_meV_per_atom": 11, "magnetic_order": "none"}, "notes_on_the_results": {"notes": ["VASP then ran HSE06 on two of the defect's structures and on the perfect cell, with the atoms held. Those are the states that were stable in r²SCAN or might become so, and the hybrid hasn't tested any other charge. The valence-band top is the perfect cell's highest level, moved by r²SCAN's step from its k-point to the true top, and the gap of 0.6 eV is HSE06's by our DFT code.", "As the Fermi level rises through the gap, the defect's charge goes from +1 to 0. (+1/0) isn't settled: at a charge of 0, not every starting structure settled in the search for a distortion that traps its electron. It isn't known whether the defect can turn negative.", "Counting from the valence-band top, the study from r²SCAN's energies, in the same gap, has (+1/0) not settled.", "At a charge of +1, it has 4 S at 2.46 to 2.56 Å, where Cu had 4 S at 2.27 to 2.30 Å, and lies 0.5 Å off the site.", "In r²SCAN the crystal's bands meet or nearly do, so its step to the valence-band top is rough.", "Another form of this crystal is 2 meV per atom lower, so this one may be unstable to a distortion that this supercell can't hold."]}, "run_times": {"this_property": ["Our DFT code, r²SCAN single point (6 atoms, 72 k-points): 6 s on 4 vCPUs (AMD EPYC).", "Our DFT code, HSE06 single point with band energies, 2 runs (6 atoms, 135 k-points): 45 s (bands at 2 k-points) and 61 s (bands at 4 k-points) on 16 vCPUs (AMD EPYC).", "Our DFT code, HSE06 single point (6 atoms, 135 k-points): 24 s on 16 vCPUs (AMD EPYC).", "Our DFT code, r²SCAN single point with band energies (6 atoms, 243 k-points, bands at 4 k-points): 8 s on 4 vCPUs (AMD EPYC).", "Our DFT code, r²SCAN DFPT permittivity and Born charges with their ground state, stopped by an error (6 atoms, 72 k-points): 67 s on 16 vCPUs (AMD EPYC).", "Our DFT code, HSE06 DFPT permittivity and Born charges with their ground state (6 atoms, 72 k-points): 11 min on 16 vCPUs (AMD EPYC).", "Our DFT code, r²SCAN DFPT Γ-point phonons with their ground state (6 atoms, 72 k-points): 5.8 min on 4 vCPUs (AMD EPYC).", "pydefect, finite-size charge corrections, 18 runs: 2 to 3 s each on 4 vCPUs, summing to 38 s.", "Its runs, timed or not, include those on the perfect crystal, and the semilocal search for the defect's structures."]}}